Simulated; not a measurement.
{"formula": "NbB2", "space_group": "P6/mmm", "property": "core-level shift in X-ray photoemission", "of": {"line": "Nb 3d", "reference": "niobium, in space group 229"}, "method": {"name": "r²SCAN without spin–orbit coupling, with a core electron lifted to the Fermi level on one atom in a supercell of 81 atoms, and the valence electrons relaxed (ΔSCF). Our own script subtracts the reference crystal's result", "program": "VASP 6.6.1", "known_error": "In our tests on 43 lines of metals it missed the measured shifts by 0.3 eV on average, and Pd's and Pt's in intermetallics were about 0.6 too high."}, "notes": ["A positive shift is a higher binding energy than the reference's. The initial-state part is from the level's depth in the ground state, and the screening part is positive where the hole is screened less well than in the reference. Satellites, vibrations and surfaces are left out.", "The level's depth is from the crystal's own cell, and the screening part from two runs of the supercell with the same settings, with the hole and without. There the hole's atom is a species of its own, and the others may have softer PAW files.", "The reference was calculated at its measured structure."], "structure": {"cell": {"a": 3.103, "c": 3.322}, "sites": [["Nb", "1a", 0, 0, 0], ["B", "2d", "1/3", "2/3", 0.5]], "relaxed_in": "r²SCAN", "starting_structure": "a calculated one from the Materials Project"}, "values": {"binding_energy_from_the_fermi_level_eV": 203.94, "binding_energy_shift_eV": 1.64, "initial_state_part_eV": 1.63, "screening_part_eV": 0.02, "counted_from": "the Fermi level", "reference_counted_from": "the Fermi level"}, "ground_state": {"method": "r²SCAN", "program": "our DFT code", "energy_above_hull_meV_per_atom": 2, "magnetic_order": "none"}, "run_times": {"this_property": ["VASP, r²SCAN ground state with its core levels, 2 runs: 19 s (1 atom, 23×23×23 k-mesh) and 31 s (3 atoms, 8,820 k-points) on 16 vCPUs (AMD EPYC).", "VASP, r²SCAN ΔSCF core-level binding energy from a ground state and a core-hole run, 2 runs (4×4×4 k-mesh): 7.2 min (27 atoms) and 24 min (81 atoms) on 16 vCPUs (AMD EPYC).", "Together these used 8.7 vCPU-hours.", "Its runs, timed or not, include those on its reference."]}}